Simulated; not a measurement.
{"formula": "ZnRh2O4", "space_group": "Fd-3m", "property": "point defect", "of": {"defect": "In on Zn's site"}, "method": {"name": "r²SCAN supercell at one k-point, searched from several starting structures in PBEsol, relaxed in VASP, given its energies by single points in our DFT code, corrected for its size, and set against HSE06's band edges", "program": "VASP 6.6.1 for the supercells' structures, with our DFT code for their energies, our DFT code for the band edges and the permittivity, and pydefect 0.10.1 for the correction", "known_error": "Twenty donors' levels were 0.15 eV from measured ones on average, but the seven deeper than 0.1 eV were 0.4 off and the worst 1.4; formation energies were 0.5 eV off for Schottky and Frenkel pairs, nearly all in halides, and a like calculation of neutral oxygen vacancies was 0.8 eV off. All those tests but the oxygen vacancies' had VASP's energies for the supercells, and not our DFT code's. The cells weren't relaxed again in our DFT code, which would usually change the energies only slightly."}, "notes": ["Charges from +1 to −1 were calculated, in a supercell of 84 atoms whose images lie 10.4 Å apart. There, at one mean-value k-point, away from Γ, VASP relaxed nine defect structures with PBEsol, and then, with r²SCAN, the best at each charge that the defect held. A relaxation stops, often at its first step in the second functional, once it is predicted to gain under 4 meV more in the first or 8 meV in the second, and that gain is counted. One that runs out of steps may have up to 50 meV left. The size correction (after Kumagai and Oba) uses a static permittivity of 11.0.", "The remaining notes are on the crystal's structure and ground state.", "The gap of an oxide of Zn, Cd, In or tetravalent Sn in r²SCAN is often half the real one."], "caution": "Some of these results are doubtful; see the notes after them.", "structure": {"origin_choice": 2, "cell": {"a": 8.521}, "sites": [["Zn", "8a", 0.125, 0.125, 0.125], ["Rh", "16d", 0.5, 0.5, 0.5], ["O", "32e", 0.2599, 0.2599, 0.2599]], "relaxed_in": "r²SCAN", "starting_structure": "a measured one from the Crystallography Open Database"}, "values": {"host_band_gap_eV": 2.9, "stable_charges": [1, 0], "further_charges_may_be_stable": true, "transition_levels": [{"charges": "+1/0", "above_valence_band_eV": 2.81, "below_conduction_band_eV": 0.09, "kind": "probably a shallow donor"}], "formation_energy_with_fermi_level_at_valence_band_top_eV": {"+1": -0.53, "0": 2.28}, "formation_energy_with_fermi_level_in_mid_gap_eV": 0.92, "growth_for_these_energies": {"favours_the_defect": "most", "chemical_potentials_from_elements_at_0_K_eV": {"In": -2.39, "Zn": -2.05}, "in_equilibrium_with": ["elemental Rh", "solid Rh₂O₃ from the Materials Project", "solid In₂O₃ from the Materials Project"]}, "unpaired_electrons": {"+1": 0, "0": 1}}, "ground_state": {"method": "r²SCAN", "program": "our DFT code", "energy_above_hull_meV_per_atom": 0, "magnetic_order": "none"}, "notes_on_the_results": {"notes": ["Aligned by the mean electrostatic potential, HSE06's valence-band top lies 1.01 eV below r²SCAN's, and its conduction-band bottom 0.55 eV above r²SCAN's, whose gap is 1.34 eV with the supercell's settings. Unless it is said below, a deep level stays put while those edges move, so its depth changes by that edge's shift.", "The formation energies and levels are from single points in our DFT code with r²SCAN, at the same k-point, on the structures that VASP relaxed: the perfect cell's and the defect's at charges of +1, 0 and −1. The elements' energies are our DFT code's too, as the chemical potentials are. The structures, the spins and the orbitals that decide which states count are VASP's. So are r²SCAN's own gap and band edges above.", "At a charge of 0 the electron has a wide orbital made of the band's own states, so that electron's energy is counted from the conduction-band bottom, and moves with it from r²SCAN to HSE06.", "At a charge of +1, it has 4 O at 2.05 Å, where Zn had 4 O at 1.99 Å. At a charge of 0, with one unpaired electron, it has 4 O at 2.09 Å, where Zn had 4 O at 1.99 Å.", "This method has missed carriers that trap themselves on low-spin Co in its oxides, so it may miss one on Rh here, and a level near a band edge may in truth be deeper. At a charge of −1 the extra electrons spread widely from each of the search's usual starting structures that settled in PBEsol, whose conduction band lies too low. So three distorted starting structures were relaxed again at a k-point where that band lies 0.14 eV higher. The lowest structure that kept those electrons localised gave no such state back at the usual k-point, with its atoms held. A DX centre isn't ruled out.", "With the Fermi level at the valence-band top, the formation energy is 5.38 eV at a charge of −1. By these runs that charge is never stable, and in a larger cell the defect may not keep it.", "O₂ is taken as no richer than at 1000 K and 1 bar, and all else is at 0 K. With the Fermi level less than 0.53 eV above the valence-band top its energy is below zero, so it would form until it had pushed the Fermi level back.", "The level (+1/0) is probably shallow, since nearly all of its depth is the correction for the cell's size. Only the nearest neighbours are listed, so longer bonds may be left out. In such a compound of Rh, HSE06's gap may be too wide as well as too narrow, and the levels' depths err with it. The edges' error also passes into the formation energies of charged states, and of those with a shallow or localised carrier."]}, "run_times": {"this_property": ["Our DFT code, r²SCAN single point, 5 runs: from 4 s (14 atoms, 4×4×4 k-mesh) to 71 s (84 atoms, 1 k-point, spin-polarised) on 4 vCPUs, summing to 3.6 min.", "Our DFT code, HSE06 single point with band energies (14 atoms, 5×5×5 k-mesh, bands at 3 k-points): 57 s on 16 vCPUs (AMD EPYC).", "Our DFT code, r²SCAN single point with band energies (14 atoms, 5×5×5 k-mesh, bands at 4 k-points): 7 s on 4 vCPUs (AMD EPYC).", "Our DFT code, r²SCAN DFPT Γ-point phonons, permittivity and Born charges with their ground state (14 atoms, 5×5×5 k-mesh, further k-points of its own for the field's response): 37 s on 16 vCPUs (AMD EPYC).", "pydefect, finite-size charge corrections, 11 runs: 2 to 3 s each on 4 vCPUs (AMD EPYC), summing to 31 s.", "Its runs, timed or not, include those on the perfect crystal, and any on an element, but not those behind its hull of competing phases."]}}